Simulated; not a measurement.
{"formula": "KAcCu2H6", "space_group": "C2/c", "property": "band gap", "method": {"name": "HSE06, without phonons or spin–orbit coupling, but for the values that name the coupling", "program": "dft", "known_error": "In our tests on 80 compounds of Cu or Ag, HSE06 missed the measured gap by 0.35 eV on average, and was usually too narrow."}, "notes": ["The change that spin–orbit coupling makes to the gap is from HSE06 made self-consistent with it.", "Coordinates of k are in the reciprocal axes of the conventional cell."], "structure": {"cell": {"a": 8.189, "b": 8.476, "c": 8.666, "beta": 102.3}, "sites": [["K", "4e", 0, 0.0818, 0.25], ["Ac", "4e", 0, 0.5741, 0.25], ["Cu", "8f", 0.2252, 0.3417, 0.0958], ["H", "8f", 0.102, 0.2134, 0.9713], ["H", "8f", 0.1622, 0.4862, 0.5341], ["H", "8f", 0.2531, 0.3227, 0.2793]], "relaxed_in": "r²SCAN", "starting_structure": "a calculated one from the Alexandria database"}, "values": {"band_gap_eV": 2.15, "gap_type": "direct", "valence_top_at": "zone-boundary point k = (0, 1, 0)", "conduction_bottom_at": "zone-boundary point k = (0, 1, 0)", "least_direct_gap_eV": 2.15, "band_gap_with_spin_orbit_eV": 2.15, "least_direct_gap_with_spin_orbit_eV": 2.15}, "ground_state": {"method": "r²SCAN", "program": "dft", "energy_above_hull_meV_per_atom": 33, "band_gap_eV": 1.46, "band_gap_with_spin_orbit_eV": 1.46, "magnetic_order": "none"}, "run_times": {"this_property": ["HSE06 single point with band energies (20 atoms, 50 k-points, bands at 4 k-points): 27 s on 32 vCPUs (Intel Xeon).", "HSE06 single point (20 atoms, 16 k-points): 14 s on 16 vCPUs (Intel Xeon).", "HSE06+SOC single point (20 atoms, 16 k-points): 3.6 min on 32 vCPUs (Intel Xeon).", "Together these used 2.2 vCPU-hours."]}}